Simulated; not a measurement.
{"formula": "Hf2N2S", "space_group": "P-3m1", "property": "point defect", "of": {"defect": "N on S's site"}, "method": {"name": "HSE06 supercell at one k-point, with the atoms held where r²SCAN left them after a search in PBEsol, and corrected for its size", "program": "VASP 6.6.1, with our DFT code for the band gap and the permittivities, and pydefect 0.10.1 for the correction"}, "notes": ["Charges from +1 to −1 were calculated, in a supercell of 60 atoms whose images lie 9.6 Å apart. There, at one mean-value k-point, away from Γ, VASP relaxed ten defect structures with PBEsol, and then, with r²SCAN, the best at each charge that the defect held. A relaxation stops, often at its first step in the second functional, once it is predicted to gain under 4 meV more in the first or 8 meV in the second, and that gain is counted. One that runs out of steps may have up to 50 meV left. The size correction (after Kumagai and Oba) uses a static permittivity of 21 to 25 by axis.", "Only the nearest neighbours are listed, so longer bonds may be left out.", "A shallow level's depth isn't the hybrid's own, since the model takes its mass and permittivity from the study in r²SCAN.", "The remaining notes are on the crystal's structure and ground state.", "A real form can lie above another if it is made at high pressure or temperature. DFT can also misrank two forms, as r²SCAN puts rutile above anatase, and hcp Co above bcc.", "The gap in r²SCAN is typically 20 to 30% too narrow, by our tests."], "caution": "Some of these results are doubtful; see the notes after them.", "structure": {"cell": {"a": 3.579, "c": 6.418}, "sites": [["Hf", "2d", "1/3", "2/3", 0.2966], ["N", "2d", "1/3", "2/3", 0.6342], ["S", "1a", 0, 0, 0]], "relaxed_in": "r²SCAN", "starting_structure": "a calculated one from the Materials Project"}, "values": {"host_band_gap_eV": 1.76, "stable_charges": [0, -1], "transition_levels": [{"charges": "0/-1", "above_valence_band_eV": 0.01, "below_conduction_band_eV": 1.75, "kind": "shallow acceptor"}]}, "ground_state": {"method": "r²SCAN", "program": "our DFT code", "energy_above_hull_meV_per_atom": 15, "magnetic_order": "none"}, "notes_on_the_results": {"notes": ["VASP then ran HSE06 on two of the defect's structures and on the perfect cell, with the atoms held. Those are the states that were stable in r²SCAN or might become so, and the hybrid hasn't tested any other charge. The valence-band top is the perfect cell's highest level, moved by r²SCAN's step from its k-point to the true top, and the gap of 1.8 eV is HSE06's by our DFT code. These values leave out spin–orbit coupling, which hardly changes the ground state's gap.", "As the Fermi level rises through the gap, the defect's charge goes from 0 to −1. (0/−1) is shallow: no deeper state of its hole was found, and a hydrogen-like model with a calculated band mass of 0.43 free-electron masses binds it by roughly 0.011 eV. No positive state was found to be stable in the gap.", "Counting from the valence-band top, the study from r²SCAN's energies, in the same gap, has (0/−1) shallow, about 0.011 eV from the valence-band top by a hydrogen-like model.", "At a charge of −1, it has 3 Hf at 2.18 to 2.21 Å and 3 N at 2.75 Å, where S had 6 Hf at 2.81 Å and 6 N at 3.13 Å (of which 3 Hf are now 3.32 Å away and 3 N are now 3.60 Å away), and lies 0.7 Å off the site.", "In HSE06 some of the charge is in a band at a charge of 0, so that state is left out.", "These further numbers aren't settled. A state at a charge of 0 isn't counted, since some of the charge is in a band. If it is counted, then by HSE06's own states, at 0 and −1, (0/−1) lies 0.25 eV inside the valence band. The energy of so spread a hole depends on the cell. At its one k-point, the perfect crystal's highest filled level lies 0.46 eV below the valence-band top, and the hole gains up to 0.15 eV by exchange with itself.", "The remaining notes are on the crystal's structure and ground state.", "The crystal lies 15 meV per atom above another structure of this formula, one built by analogy with a form of Zr₂N₂S, in space group P6_3/mmc."], "on_the_method": {"known_error": "This sort of defect wasn't checked systematically, but donors' levels deeper than 0.1 eV were 0.3 eV from measured ones on average, and anion vacancies' 0.5 eV."}}, "run_times": {"this_property": ["Our DFT code, r²SCAN single point (5 atoms, 196 k-points): 5 s on 4 vCPUs (AMD EPYC).", "Our DFT code, HSE06 single point (5 atoms, 243 k-points): 13 s on 16 vCPUs (AMD EPYC).", "Our DFT code, r²SCAN single point with band energies (5 atoms, 320 k-points, bands at 4 k-points): 5 s on 4 vCPUs (AMD EPYC).", "Our DFT code, r²SCAN DFPT Γ-point phonons, permittivity and Born charges with their ground state (5 atoms, 243 k-points, further k-points of its own for the field's response): 32 s on 4 vCPUs (AMD EPYC).", "pydefect, finite-size charge corrections, 14 runs: 2 to 5 s each on 4 vCPUs, summing to 37 s.", "Its runs, timed or not, include those on the perfect crystal, and the semilocal search for the defect's structures."]}}